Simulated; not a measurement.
{"subject": "Diffusion of B along the coincidence interface of Mo(110) with Ru(0001)", "series": ["Solutes and the host's own atoms diffusing along the coincidence interface of Mo(110) with Ru(0001), in which the moving element changes", "Diffusion of B along interfaces of Mo (bcc), in which the liner or cap changes"], "method": "Plane-wave PAW r²SCAN, at a cutoff of 450 eV, with no spin–orbit coupling, zero-point energy, tunnelling or entropy. The periodic cell has 154 sites and one defect, 9.5 Å from its images. Its size is fixed, as are the atoms at its second interface, 13.3 Å away through the Mo and 8.7 Å on the other side. The perfect crystal's cell has 128 sites, and meshes that are about as dense. A learned potential proposed the defect's forms and the hops between them, some of several atoms at once, from 4.5 Å into the Mo, where heights are negative, to 1.0 Å beyond the interface. The guest wasn't tried on the sites of the Ru or inside that, where it may lie lower. An optimiser of ours then relaxed on r²SCAN's forces the forms that might be lowest, and the forms and saddles of the lowest routes, aiming at 0.03 eV/Å, on 4 k-points and with a Gaussian smearing of 0.25 eV. Those runs had no spin. Hops in which atoms pass from site to site in a ring round the cell were left out. Each relaxed hop was traced from end to end, in steps that move no atom by more than about 1 Å, so a short one may have no points but its ends and its top. No frequencies were calculated. Each energy is a single point on 24 k-points, with a search for lower electronic states, extrapolated from a smearing of 0.15 eV. There the program solves a few k-points and interpolates to the rest, and the search's trials take a coarser mesh. The other methods are such single points on r²SCAN's deciding structures, on 24 k-points, scaled to their own volume of Mo: PBEsol (360 eV, lengths × 0.9932) and RPBE (360 eV, lengths × 1.008). Lengths, charges and moments are r²SCAN's. A route is a chain of hops that carries B on without end, at least partly along the named direction, and its migration barrier is its highest point over that defect's lowest form. Each activation energy counts from the lowest state in its own cell, so where the interface binds the mover it can have a higher one than the crystal and still carry more. An activation energy adds the cost of forming that defect from the lowest state of B in the same cell, with the host's atoms taken from or given to the perfect crystal. B was made to travel only as an interstitial.", "known_errors": "In random cases without a gap, a second search, twice as hard and on another potential, changed the easiest direction's value by 0.03 eV on average (2% of the mean value), and by over 0.1 eV in 4 of 32, and the other direction's by 0.02 eV on average (1% of the mean value), and by over 0.1 eV in 3 of 32. In tests, mostly of metals' grain boundaries, a new search in a cell of about twice the area changed the easiest direction's value by 0.15 eV on average (8% of the mean value), and by over 0.1 eV in 7 of 12, and the other direction's by 0.13 eV on average (6% of the mean value), and by over 0.1 eV in 3 of 11. One ordered boundary or interface at 0 K isn't a real one, which is more disordered and has many routes.", "lab_check": "This sort missed its lab check, of activation energies along wires' interfaces. Differences between liners or caps were off by 0.39 eV, or 128% of their measured size. Real liners and caps are often amorphous, and ours are crystals.", "clean_interface": {"method": "r²SCAN", "surface_cells_of_wire_and_partner": [15, 16], "angle_between_their_shortest_lattice_vectors_deg": 24.7, "wire_strain_percent": 0, "partner_principal_strains_percent": [3.0, 0.9], "wire_thickness_A": 13.3, "partner_thickness_A": 8.6, "wire_atoms_in_a_full_layer": 15, "wire_atoms_added_at_the_interface": 0, "wires_outer_layers": [{"atoms": 15, "spacing_from_the_partners_first_layer_A": 2.27}], "pairs_across_the_interface": {"Mo-Ru": {"shortest_A": 2.43, "within_3.6_A": {"pairs_per_nm2": 51.3, "mean_A": 2.94}}}, "work_of_separation_J_m2": 4.95, "work_of_parting_one_layer_within_the_wire_J_m2": 5.99, "found_by": "learned potentials' searches over translations and the number of the wire's atoms, with the lowest forms relaxed in r²SCAN. The orientation and termination were chosen, and the interface was kept sharp."}, "in_the_perfect_crystal": [{"defect": "B on a site", "searched": {"PET-MAD": {"starts": 5, "forms": 1}, "r²SCAN": {"forms": 1}}, "forms": [{"form": "A", "B": {"neighbours_A": {"Mo": [2.45, 2.46, 2.46, 2.47, 2.63]}, "next_atom_beyond_those_A": 3.0, "Voronoi_volume_A3": 14.9, "from_the_nearest_Mo_site_A": 0.48, "Bader_charge_e": -0.77}, "over_the_lowest_form_eV": {"r²SCAN": 0.0}}], "lowest_form_over_the_lowest_state_of_B_here_eV": {"r²SCAN": 0.35, "PBEsol": 0.19, "RPBE": 0.39}}, {"defect": "B as an interstitial", "searched": {"PET-MAD": {"starts": 18, "forms": 2, "paths": 10}, "r²SCAN": {"forms": 1, "paths": 1}}, "forms": [{"form": "A", "B": {"neighbours_A": {"Mo": [1.98, 1.98, 2.2, 2.2, 2.21, 2.21]}, "next_atom_beyond_those_A": 3.53, "Voronoi_volume_A3": 9.6, "Bader_charge_e": -1.09}, "over_the_lowest_form_eV": {"r²SCAN": 0.0}}], "lowest_form_over_the_lowest_state_of_B_here_eV": {"r²SCAN": 0.0, "PBEsol": 0.0, "RPBE": 0.0}, "main_hops": [{"hop": 1, "between_forms": ["A", "A"], "atoms_that_move_A": [["B", 1.58]], "B_at_the_top": {"neighbours_A": {"Mo": [2.04, 2.04, 2.04, 2.04]}, "next_atom_beyond_those_A": 2.77, "Voronoi_volume_A3": 10.5, "Bader_charge_e": -0.88}, "top_over_its_two_ends_eV": {"r²SCAN": [1.28, 1.28]}, "top_over_the_lowest_form_eV": {"r²SCAN": 1.28}}], "lowest_route_in_any_direction": {"hops_in_a_repeat": 2, "repeat_A": 3.15, "highest_hop": 1, "migration_barrier_eV": {"r²SCAN": 1.28, "PBEsol": 1.24, "RPBE": 1.2}}}], "at_the_interface": [{"defect": "B on a site", "searched": {"PET-MAD": {"starts": 34, "forms": 18}, "r²SCAN": {"forms": 2}}, "forms": [{"form": "A", "B": {"height_A": -1.6, "neighbours_A": {"Ru": [2.11], "Mo": [2.36, 2.38, 2.57, 2.61, 2.71, 2.72, 2.75]}, "next_atom_beyond_those_A": 2.88, "Voronoi_volume_A3": 12.7, "from_the_nearest_Mo_site_A": 0.55, "Bader_charge_e": -0.66}, "over_the_lowest_form_eV": {"r²SCAN": 0.0}}], "lowest_form_over_the_lowest_state_of_B_here_eV": {"r²SCAN": 0.63, "PBEsol": 0.51, "RPBE": 0.52}}, {"defect": "B as an interstitial", "searched": {"PET-MAD": {"starts": 220, "forms": 54, "paths": 265}, "r²SCAN": {"forms": 7, "paths": 5, "further_tops_looked_at": 2}}, "forms": [{"form": "A", "B": {"height_A": 0.1, "neighbours_A": {"Ru": [1.99, 2.07, 2.11], "Mo": [2.12, 2.2, 2.42]}, "next_atom_beyond_those_A": 2.69, "Voronoi_volume_A3": 9.7, "Bader_charge_e": -0.46}, "over_the_lowest_form_eV": {"r²SCAN": 0.0}}, {"form": "B", "B": {"height_A": 0.14, "neighbours_A": {"Ru": [1.99, 2.02, 2.15], "Mo": [2.15, 2.23, 2.3]}, "next_atom_beyond_those_A": 3.08, "Voronoi_volume_A3": 9.8, "Bader_charge_e": -0.44}, "over_the_lowest_form_eV": {"r²SCAN": 0.19}}, {"form": "C", "B": {"height_A": 0.02, "neighbours_A": {"Ru": [2.05, 2.08, 2.1], "Mo": [2.1, 2.16, 2.4, 2.63]}, "next_atom_beyond_those_A": 3.25, "Voronoi_volume_A3": 9.7, "Bader_charge_e": -0.53}, "over_the_lowest_form_eV": {"r²SCAN": 0.28}}, {"form": "D", "B": {"height_A": 0.18, "neighbours_A": {"Ru": [1.96, 2.03, 2.12], "Mo": [2.13, 2.2, 2.41]}, "next_atom_beyond_those_A": 3.09, "Voronoi_volume_A3": 10.0, "Bader_charge_e": -0.37}, "over_the_lowest_form_eV": {"r²SCAN": 0.42}}, {"form": "E", "B": {"height_A": 0.06, "neighbours_A": {"Ru": [1.92, 2.15, 2.15], "Mo": [2.03, 2.3, 2.54, 2.54]}, "next_atom_beyond_those_A": 3.25, "Voronoi_volume_A3": 9.8, "Bader_charge_e": -0.43}, "over_the_lowest_form_eV": {"r²SCAN": 1.0}}, {"form": "F", "B": {"height_A": 0.2, "neighbours_A": {"Ru": [1.93, 2.09, 2.1], "Mo": [2.07, 2.29, 2.48]}, "next_atom_beyond_those_A": 3.04, "Voronoi_volume_A3": 10.1, "Bader_charge_e": -0.3}, "over_the_lowest_form_eV": {"r²SCAN": 1.16}}], "lowest_form_over_the_lowest_state_of_B_here_eV": {"r²SCAN": 0.0, "PBEsol": 0.0, "RPBE": 0.0}, "main_hops": [{"hop": 1, "between_forms": ["B", "C"], "atoms_that_move_A": [["B", 3.12]], "B_at_the_top": {"height_A": 0.21, "neighbours_A": {"Ru": [1.9, 2.04, 2.19], "Mo": [2.03, 2.27]}, "next_atom_beyond_those_A": 2.73, "Voronoi_volume_A3": 10.3, "Bader_charge_e": -0.28}, "top_over_its_two_ends_eV": {"r²SCAN": [0.99, 0.9]}, "top_over_the_lowest_form_eV": {"r²SCAN": 1.18}}, {"hop": 2, "between_forms": ["F", "B"], "atoms_that_move_A": [["B", 2.45]], "B_at_the_top": {"height_A": 0.27, "neighbours_A": {"Ru": [1.92, 2.02, 2.27, 2.54], "Mo": [2.08, 2.25]}, "next_atom_beyond_those_A": 2.88, "Voronoi_volume_A3": 10.2, "Bader_charge_e": -0.26}, "top_over_its_two_ends_eV": {"r²SCAN": [0.16, 1.13]}, "top_over_the_lowest_form_eV": {"r²SCAN": 1.32}}, {"hop": 3, "between_forms": ["E", "B"], "atoms_that_move_A": [["B", 2.58]], "B_at_the_top": {"height_A": 0.06, "neighbours_A": {"Ru": [1.92, 2.03, 2.4], "Mo": [2.15, 2.18, 2.26]}, "next_atom_beyond_those_A": 2.78, "Voronoi_volume_A3": 9.8, "Bader_charge_e": -0.42}, "top_over_its_two_ends_eV": {"r²SCAN": [0.35, 1.16]}, "top_over_the_lowest_form_eV": {"r²SCAN": 1.35}}, {"hop": 4, "between_forms": ["F", "D"], "atoms_that_move_A": [["B", 2.41]], "B_at_the_top": {"height_A": 0.05, "neighbours_A": {"Ru": [1.89, 2.08, 2.45], "Mo": [2.07, 2.23, 2.32]}, "next_atom_beyond_those_A": 2.9, "Voronoi_volume_A3": 10.1, "Bader_charge_e": -0.37}, "top_over_its_two_ends_eV": {"r²SCAN": [0.63, 1.37]}, "top_over_the_lowest_form_eV": {"r²SCAN": 1.79}}], "lowest_route_along_[-111]": {"hops_in_a_repeat": 6, "repeat_A": {"[-111]": 6.37, "[1-12]": 10.29}, "highest_hop": 4, "migration_barrier_eV": {"r²SCAN": 1.79, "PBEsol": 1.83, "RPBE": 1.68}}, "lowest_route_along_[1-12]": {"hops_in_a_repeat": 6, "repeat_A": {"[-111]": 6.37, "[1-12]": 10.29}, "highest_hop": 4, "migration_barrier_eV": {"r²SCAN": 1.79, "PBEsol": 1.83, "RPBE": 1.68}}}], "result": {"in the perfect crystal": {"carried_in_r²SCAN_by": "B as an interstitial", "activation_energy_eV": {"r²SCAN": 1.28, "PBEsol": 1.24, "RPBE": 1.2}}, "along [-111]": {"carried_in_r²SCAN_by": "B as an interstitial", "activation_energy_eV": {"r²SCAN": 1.79, "PBEsol": 1.83, "RPBE": 1.68}}, "along [1-12]": {"carried_in_r²SCAN_by": "B as an interstitial", "activation_energy_eV": {"r²SCAN": 1.79, "PBEsol": 1.83, "RPBE": 1.68}}, "segregation_energy_eV_negative_if_bound": {"r²SCAN": -1.99, "PBEsol": -1.93, "RPBE": -1.77}, "easiest_top_over_the_lowest_state_in_the_perfect_crystal_eV": {"r²SCAN": -0.2, "PBEsol": -0.1, "RPBE": -0.09}, "easiest_direction_less_the_perfect_crystal_eV": {"r²SCAN": 0.5, "PBEsol": 0.6, "RPBE": 0.48}, "agreement": "The methods agree on the sign. In r²SCAN, PBEsol and RPBE the activation energy is higher along the interface. They span 0.12 eV, or 20% of the largest.", "with_the_segregation_energy_counted": {"about": "That difference plus the segregation energy is the change in the activation energy of the flux of B, while it's dilute and in equilibrium with the perfect crystal. A strongly bound one soon fills its sites, and then gains less.", "easiest_direction_less_the_perfect_crystal_eV": {"r²SCAN": -1.48, "PBEsol": -1.34, "RPBE": -1.29}, "agreement": "The methods agree on the sign. In r²SCAN, PBEsol and RPBE that flux has a lower activation energy along the interface. They span 0.19 eV, or 13% of the largest."}, "log10_rates": {"about": "The common logarithm of (kT/h) exp(−E/kT), per second, with that activation energy as E. The prefactor is assumed, and entropies and correlation are left out, so it may be off by a few powers of ten.", "at_100_C": {"easiest direction": {"r²SCAN": -11.3, "PBEsol": -11.8, "RPBE": -9.8, "spread": 2.0}, "perfect crystal": {"r²SCAN": -4.4, "PBEsol": -3.9, "RPBE": -3.3, "spread": 1.1}}, "at_400_C": {"easiest direction": {"r²SCAN": -0.3, "PBEsol": -0.6, "RPBE": 0.6, "spread": 1.2}, "perfect crystal": {"r²SCAN": 3.6, "PBEsol": 3.9, "RPBE": 4.2, "spread": 0.6}}}}, "structures": {"of": "B as an interstitial, at the interface, relaxed in r²SCAN", "cell_A": [[-5.4571, -7.7175, 0.0], [11.8238, -2.5725, 0.0], [-0.0549, -0.0776, 21.9907]], "interface_at_z_A": 11.0, "symbols": "Mo Mo Mo Mo Mo Mo Mo Mo Mo Mo Mo Mo Mo Mo Mo Ru Ru Ru Ru Ru Ru Ru Ru Ru Ru Ru Ru Ru Ru Ru Ru Mo Mo Mo Mo Mo Mo Mo Mo Mo Mo Mo Mo Mo Mo Mo Mo Mo Mo Mo Mo Mo Mo Mo Mo Mo Mo Mo Mo Mo Mo Mo Mo Mo Mo Mo Mo Mo Mo Mo Mo Mo Mo Mo Mo Mo Mo Mo Mo Mo Mo Mo Mo Mo Mo Mo Mo Mo Mo Mo Mo Mo Mo Mo Mo Mo Mo Mo Mo Mo Mo Mo Mo Mo Mo Mo Ru Ru Ru Ru Ru Ru Ru Ru Ru Ru Ru Ru Ru Ru Ru Ru Ru Ru Ru Ru Ru Ru Ru Ru Ru Ru Ru Ru Ru Ru Ru Ru Ru Ru Ru Ru Ru Ru Ru Ru Ru Ru Ru Ru Ru Ru Ru Ru B", "lowest_form_A": [[-9.6, 2.37, 20.7], [1.36, 2.37, 20.7], [-6.78, 2.48, 20.73], [-7.78, 4.97, 20.73], [3.18, 4.98, 20.74], [-4.1, 2.36, 20.73], [-5.05, 4.92, 20.72], [-5.85, 7.53, 20.72], [4.89, 7.47, 20.71], [-1.38, 2.41, 20.74], [-2.33, 5.04, 20.72], [-3.19, 7.56, 20.73], [0.4, 4.86, 20.71], [-0.48, 7.5, 20.7], [2.23, 7.55, 20.7], [-4.12, 8.64, 18.44], [-11.72, 2.64, 18.4], [0.66, 8.27, 18.49], [-7.13, 1.98, 18.39], [-9.25, 3.71, 18.49], [0.15, 2.76, 18.44], [-2.31, 1.55, 18.52], [-4.58, 3.24, 18.42], [-6.79, 4.8, 18.42], [2.68, 3.8, 18.52], [-1.99, 4.21, 18.43], [-4.28, 6.01, 18.56], [-6.74, 7.57, 18.43], [3.0, 6.54, 18.44], [0.48, 5.59, 18.4], [-1.85, 7.04, 18.44], [-4.96, 8.91, 0.94], [0.49, 1.18, 0.94], [-2.23, 8.92, 0.94], [-8.61, 3.76, 0.94], [2.3, 3.76, 0.95], [-4.97, 1.19, 0.94], [-5.87, 3.77, 0.97], [-6.78, 6.34, 0.96], [4.12, 6.33, 0.96], [-2.24, 1.18, 0.95], [-3.15, 3.77, 0.96], [-4.05, 6.34, 0.96], [-0.42, 3.76, 0.96], [-1.33, 6.34, 0.94], [1.39, 6.33, 0.94], [-5.87, 7.64, 3.17], [5.04, 7.63, 3.16], [-3.14, 7.64, 3.17], [-9.51, 2.49, 3.17], [1.41, 2.49, 3.16], [-0.42, 7.64, 3.17], [-6.78, 2.5, 3.17], [-7.69, 5.07, 3.17], [3.23, 5.06, 3.17], [2.31, 7.63, 3.16], [-4.05, 2.49, 3.17], [-4.96, 5.07, 3.18], [-1.32, 2.49, 3.17], [-2.23, 5.07, 3.17], [0.49, 5.06, 3.16], [-6.77, 6.36, 5.4], [4.15, 6.36, 5.39], [-4.05, 6.37, 5.4], [-4.96, 8.94, 5.4], [0.51, 1.22, 5.39], [-1.32, 6.37, 5.39], [-2.23, 8.94, 5.4], [-8.59, 3.79, 5.39], [2.33, 3.79, 5.38], [1.41, 6.37, 5.37], [-4.96, 1.23, 5.38], [-5.87, 3.8, 5.4], [-2.22, 1.22, 5.38], [-3.14, 3.8, 5.39], [-0.41, 3.79, 5.38], [-7.68, 5.1, 7.63], [3.24, 5.09, 7.6], [-4.95, 5.1, 7.63], [-5.86, 7.66, 7.63], [5.05, 7.66, 7.61], [-2.23, 5.1, 7.6], [-3.13, 7.67, 7.63], [-9.5, 2.52, 7.63], [1.43, 2.51, 7.59], [0.51, 5.09, 7.56], [-0.41, 7.67, 7.61], [-6.77, 2.52, 7.61], [2.33, 7.69, 7.56], [-4.04, 2.53, 7.62], [-1.32, 2.51, 7.57], [-8.64, 3.83, 9.86], [2.34, 3.84, 9.86], [-5.89, 3.77, 9.83], [-6.73, 6.44, 9.87], [4.08, 6.41, 9.83], [-3.1, 3.87, 9.86], [-4.04, 6.38, 9.88], [-4.96, 8.93, 9.88], [0.51, 1.24, 9.82], [-0.39, 3.74, 9.7], [-1.34, 6.37, 9.84], [-2.16, 9.05, 9.84], [1.45, 6.45, 9.7], [-4.92, 1.21, 9.85], [-2.21, 1.28, 9.85], [-2.62, 8.32, 12.13], [-10.25, 2.45, 12.1], [2.28, 7.93, 12.03], [-5.58, 1.94, 12.15], [-7.67, 3.45, 12.16], [1.73, 2.5, 12.04], [-0.7, 1.4, 12.13], [-3.02, 2.91, 12.15], [-5.21, 4.67, 12.05], [-7.61, 6.15, 12.16], [-0.61, 4.04, 12.31], [-2.75, 5.69, 12.15], [-5.07, 7.34, 12.15], [-7.17, 8.91, 12.2], [2.16, 5.26, 12.18], [-0.26, 6.96, 12.13], [-4.15, 8.65, 14.24], [0.01, -0.01, 14.24], [0.68, 8.21, 14.24], [-7.11, 2.0, 14.24], [-9.31, 3.69, 14.25], [0.22, 2.68, 14.28], [-2.3, 1.54, 14.29], [-4.59, 3.2, 14.23], [-6.81, 4.78, 14.24], [2.68, 3.8, 14.29], [-2.13, 4.28, 14.29], [-4.32, 5.94, 14.28], [-6.63, 7.48, 14.27], [2.98, 6.57, 14.26], [0.46, 5.46, 14.25], [-1.83, 7.0, 14.25], [-2.56, 8.44, 16.31], [-10.2, 2.4, 16.3], [2.24, 7.98, 16.34], [-5.5, 1.92, 16.33], [-7.73, 3.49, 16.33], [1.78, 2.52, 16.34], [-0.72, 1.43, 16.35], [-3.01, 2.98, 16.36], [-5.23, 4.67, 16.3], [-7.55, 6.2, 16.35], [-0.46, 4.18, 16.34], [-2.75, 5.73, 16.36], [-5.06, 7.36, 16.34], [4.56, 6.43, 16.34], [2.06, 5.27, 16.34], [-0.25, 6.94, 16.3], [0.4, 5.25, 11.09]], "top_of_the_easiest_route_A": [[-9.6, 2.37, 20.7], [1.36, 2.37, 20.7], [-6.78, 2.48, 20.73], [-7.78, 4.97, 20.73], [3.18, 4.98, 20.74], [-4.1, 2.36, 20.73], [-5.05, 4.92, 20.72], [-5.85, 7.53, 20.72], [4.89, 7.47, 20.71], [-1.38, 2.41, 20.74], [-2.33, 5.04, 20.72], [-3.19, 7.56, 20.73], [0.4, 4.86, 20.71], [-0.48, 7.5, 20.7], [2.23, 7.55, 20.7], [-4.12, 8.64, 18.44], [-11.72, 2.64, 18.4], [0.66, 8.27, 18.49], [-7.13, 1.98, 18.39], [-9.25, 3.71, 18.49], [0.15, 2.76, 18.44], [-2.31, 1.55, 18.52], [-4.58, 3.24, 18.42], [-6.79, 4.8, 18.42], [2.68, 3.8, 18.52], [-1.99, 4.21, 18.43], [-4.28, 6.01, 18.56], [-6.74, 7.57, 18.43], [3.0, 6.54, 18.44], [0.48, 5.59, 18.4], [-1.85, 7.04, 18.44], [-4.99, 8.85, 0.94], [0.46, 1.11, 0.94], [-2.25, 8.85, 0.94], [-8.63, 3.69, 0.94], [2.28, 3.69, 0.95], [-4.99, 1.12, 0.94], [-5.89, 3.7, 0.97], [-6.8, 6.27, 0.96], [4.1, 6.26, 0.95], [-2.26, 1.12, 0.95], [-3.17, 3.7, 0.95], [-4.07, 6.27, 0.96], [-0.44, 3.69, 0.95], [-1.34, 6.27, 0.94], [1.37, 6.26, 0.94], [-5.91, 7.5, 3.16], [5.0, 7.5, 3.15], [-3.18, 7.51, 3.16], [-9.55, 2.36, 3.16], [1.36, 2.36, 3.16], [-0.45, 7.5, 3.17], [-6.82, 2.36, 3.16], [-7.73, 4.93, 3.16], [3.18, 4.93, 3.17], [2.27, 7.5, 3.16], [-4.09, 2.36, 3.16], [-5.0, 4.93, 3.17], [-1.37, 2.36, 3.16], [-2.27, 4.94, 3.17], [0.45, 4.93, 3.16], [-6.83, 6.17, 5.39], [4.07, 6.16, 5.37], [-4.1, 6.18, 5.39], [-5.02, 8.74, 5.37], [0.44, 1.02, 5.37], [-1.37, 6.17, 5.39], [-2.27, 8.74, 5.38], [-8.65, 3.59, 5.37], [2.25, 3.6, 5.38], [1.35, 6.17, 5.39], [-5.01, 1.02, 5.38], [-5.92, 3.6, 5.38], [-2.29, 1.03, 5.38], [-3.2, 3.61, 5.39], [-0.47, 3.6, 5.39], [-7.76, 4.84, 7.59], [3.14, 4.82, 7.61], [-5.02, 4.86, 7.6], [-5.94, 7.4, 7.61], [4.93, 7.37, 7.55], [-2.29, 4.85, 7.62], [-3.19, 7.42, 7.61], [-9.57, 2.24, 7.57], [1.33, 2.25, 7.57], [0.43, 4.83, 7.62], [-0.46, 7.42, 7.62], [-6.82, 2.26, 7.57], [2.24, 7.41, 7.61], [-4.11, 2.28, 7.61], [-1.41, 2.28, 7.59], [-8.66, 3.44, 9.71], [2.25, 3.5, 9.87], [-5.92, 3.52, 9.8], [-6.82, 6.05, 9.86], [3.96, 5.98, 9.84], [-3.23, 3.62, 9.84], [-4.13, 6.12, 9.85], [-5.04, 8.64, 9.82], [0.31, 0.78, 9.61], [-0.48, 3.43, 9.85], [-1.39, 6.1, 9.84], [-2.2, 8.71, 9.84], [1.3, 6.09, 9.87], [-5.0, 0.94, 9.85], [-2.31, 1.01, 9.86], [-2.61, 8.51, 12.2], [-10.24, 2.41, 12.09], [2.22, 8.04, 12.09], [-5.55, 2.05, 12.12], [-7.64, 3.56, 12.07], [1.7, 2.89, 12.45], [-0.66, 1.54, 12.1], [-2.92, 3.02, 12.17], [-5.22, 4.72, 12.01], [-7.61, 6.39, 12.16], [-0.52, 4.38, 12.13], [-2.74, 5.8, 12.12], [-5.08, 7.44, 12.12], [-7.21, 9.12, 12.15], [2.11, 5.36, 12.14], [-0.26, 7.02, 12.07], [-4.14, 8.72, 14.27], [0.03, 0.1, 14.25], [0.66, 8.27, 14.25], [-7.09, 2.12, 14.22], [-9.28, 3.73, 14.28], [0.11, 2.82, 14.34], [-2.28, 1.61, 14.27], [-4.56, 3.27, 14.21], [-6.82, 4.88, 14.2], [2.77, 3.94, 14.41], [-2.07, 4.37, 14.24], [-4.33, 6.0, 14.26], [-6.62, 7.6, 14.25], [2.97, 6.65, 14.26], [0.48, 5.56, 14.24], [-1.83, 7.08, 14.24], [-2.55, 8.49, 16.31], [-10.2, 2.44, 16.31], [2.24, 8.04, 16.33], [-5.49, 1.96, 16.32], [-7.71, 3.54, 16.34], [1.78, 2.58, 16.35], [-0.73, 1.46, 16.36], [-3.0, 3.04, 16.35], [-5.22, 4.71, 16.28], [-7.5, 6.24, 16.38], [-0.47, 4.27, 16.35], [-2.75, 5.77, 16.33], [-5.05, 7.4, 16.34], [4.57, 6.49, 16.34], [2.04, 5.34, 16.36], [-0.25, 6.98, 16.3], [-10.28, 4.2, 11.04]]}, "run_times": ["search for forms and paths on the learned potential PET-MAD, 10 runs (128 to 155 atoms): 2 to 409 s each on 8 vCPUs (AMD EPYC, Intel Xeon).", "search for forms and paths on the learned potential PET-MAD (155 atoms): 1,885 s on 16 vCPUs (AMD EPYC).", "force constants on the learned potential PET-MAD, from which DFT's optimiser starts, 6 runs (154 to 155 atoms): 37 to 143 s each on 8 vCPUs (AMD EPYC, Intel Xeon).", "r²SCAN relaxations of forms, paths and saddles in the DFT code, 6 runs (154 to 155 atoms): 21 to 101 s each on one H100.", "r²SCAN single point, with a search for lower electronic states, in the DFT code, 14 runs (128 to 155 atoms): 31 to 71 s each on one H100.", "PBEsol stresses of the perfect crystal, for its lattice, in the DFT code (1 atoms): 5 s on 16 vCPUs (AMD EPYC).", "PBEsol single point, with a search for lower electronic states, in the DFT code, 6 runs (128 to 155 atoms): 23 to 32 s each on one H100.", "RPBE stresses of the perfect crystal, for its lattice, in the DFT code (1 atoms): 4 s on 16 vCPUs (AMD EPYC).", "RPBE single point, with a search for lower electronic states, in the DFT code, 6 runs (128 to 155 atoms): 16 to 30 s each on one H100.", "r²SCAN single point, with a search for lower electronic states, in the DFT code (154 atoms): 64 s on one H200.", "PBEsol single point, with a search for lower electronic states, in the DFT code, 2 runs (128 to 154 atoms): 26 to 32 s each on one H200.", "RPBE single point, with a search for lower electronic states, in the DFT code, 2 runs (128 to 154 atoms): 15 to 27 s each on one H200.", "r²SCAN relaxations of forms, paths and saddles in the DFT code, 3 runs (128 to 129 atoms): 441 to 855 s each on 8 vCPUs (AMD EPYC, Intel Xeon).", "r²SCAN single point, with a search for lower electronic states, in the DFT code (128 atoms): 265 s on 16 vCPUs (AMD EPYC)."]}